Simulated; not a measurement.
{"formula": "C6H7IN2S", "space_group": "P-1", "property": "electric field gradients and quadrupole couplings", "method": {"name": "r²SCAN+rVV10", "program": "dft", "known_error": "In our tests on 74 crystals, 83 quadrupole couplings of various elements lay typically 10% from the measured ones, and within 25% four times in five, though small ones can be far off."}, "notes": ["The gradients are for atoms at rest. Vzz is the tensor's principal value of largest size. A coupling is the size of eQVzz/h, for the isotope's tabulated quadrupole moment Q (Stone, IAEA, INDC(NDS)-0833, 2021). A site's number counts its element's sites in the structure's order.", "Spin–orbit coupling is left out, which can move the gradients at and beside I. In our tests it moved some heavy elements' by next to nothing, and Bi's in Bi₂Se₃ by over half.", "Our tests had no ²H, and no ¹⁴N in a molecule. Where water or a CH₃, NH₃ or NH₄ group turns, a measured coupling is an average, and can be far smaller.", "The remaining notes are on the crystal's structure and ground state.", "With spin–orbit coupling a gap in r²SCAN+rVV10 is usually too narrow, so it needn't be nearer the real one than the gap without."], "caution": "Some of these results are doubtful; see the notes after them.", "values": {"sites": {"C1": {"Vzz_1e21_V_per_m2": 4.64, "asymmetry": 0.16}, "C2": {"Vzz_1e21_V_per_m2": -3.8, "asymmetry": 0.84}, "C3": {"Vzz_1e21_V_per_m2": 2.99, "asymmetry": 0.19}, "C4": {"Vzz_1e21_V_per_m2": 2.17, "asymmetry": 0.46}, "C5": {"Vzz_1e21_V_per_m2": -3.35, "asymmetry": 0.88}, "C6": {"Vzz_1e21_V_per_m2": 3.33, "asymmetry": 0.26}, "H1": {"Vzz_1e21_V_per_m2": 2.83, "asymmetry": 0.03, "isotope": "2H", "quadrupole_coupling_size_MHz": 0.196, "highest_NQR_line_MHz": 0.148}, "H2": {"Vzz_1e21_V_per_m2": 2.76, "asymmetry": 0.08, "isotope": "2H", "quadrupole_coupling_size_MHz": 0.191, "highest_NQR_line_MHz": 0.147}, "H3": {"Vzz_1e21_V_per_m2": 2.58, "asymmetry": 0.17, "isotope": "2H", "quadrupole_coupling_size_MHz": 0.178, "highest_NQR_line_MHz": 0.141}, "H4": {"Vzz_1e21_V_per_m2": 2.82, "asymmetry": 0.04, "isotope": "2H", "quadrupole_coupling_size_MHz": 0.195, "highest_NQR_line_MHz": 0.148}, "H5": {"Vzz_1e21_V_per_m2": 3.35, "asymmetry": 0.18, "isotope": "2H", "quadrupole_coupling_size_MHz": 0.232, "highest_NQR_line_MHz": 0.184}, "H6": {"Vzz_1e21_V_per_m2": 2.63, "asymmetry": 0.1, "isotope": "2H", "quadrupole_coupling_size_MHz": 0.181, "highest_NQR_line_MHz": 0.141}, "H7": {"Vzz_1e21_V_per_m2": 3.04, "asymmetry": 0.17, "isotope": "2H", "quadrupole_coupling_size_MHz": 0.21, "highest_NQR_line_MHz": 0.166}, "N1": {"Vzz_1e21_V_per_m2": 2.09, "asymmetry": 0.28, "isotope": "14N", "quadrupole_coupling_size_MHz": 1.03, "highest_NQR_line_MHz": 0.847}, "N2": {"Vzz_1e21_V_per_m2": -5.14, "asymmetry": 0.44, "isotope": "14N", "quadrupole_coupling_size_MHz": 2.54, "highest_NQR_line_MHz": 2.18}, "S": {"Vzz_1e21_V_per_m2": -18.9, "asymmetry": 0.93, "isotope": "33S", "quadrupole_coupling_size_MHz": 31.7, "highest_NQR_line_MHz": 18.0}, "I": {"Vzz_1e21_V_per_m2": 5.33, "asymmetry": 0.97, "Vzz_axis": "towards a neighbouring H", "isotope": "127I", "quadrupole_coupling_size_MHz": 88.7, "highest_NQR_line_MHz": 23.6}}}, "structure": {"cell": {"a": 4.339, "b": 8.051, "c": 12.619, "alpha": 101.42, "beta": 95.97, "gamma": 105.86}, "sites": [["C", "2i", 0.0088, 0.3787, 0.3413], ["C", "2i", 0.0335, 0.5735, 0.8396], ["C", "2i", 0.0807, 0.5291, 0.7325], ["C", "2i", 0.1419, 0.2414, 0.3075], ["C", "2i", 0.1812, 0.201, 0.1983], ["C", "2i", 0.2537, 0.1468, 0.3859], ["H", "2i", 0.0263, 0.5898, 0.5743], ["H", "2i", 0.0977, 0.5083, 0.9018], ["H", "2i", 0.1383, 0.2639, 0.05], ["H", "2i", 0.1851, 0.4227, 0.7078], ["H", "2i", 0.1709, 0.9214, 0.2648], ["H", "2i", 0.2911, 0.1013, 0.1636], ["H", "2i", 0.3655, 0.9192, 0.3928], ["N", "2i", 0.0946, 0.2941, 0.1299], ["N", "2i", 0.2706, 0.9865, 0.3437], ["S", "2i", 0.3679, 0.2475, 0.5195], ["I", "2i", 0.4128, 0.208, 0.8919]], "relaxed_in": "r²SCAN+rVV10", "starting_structure": "a measured one from the Crystallography Open Database"}, "ground_state": {"method": "r²SCAN+rVV10", "program": "dft", "energy_above_hull_meV_per_atom": 190, "magnetic_order": "none"}, "notes_on_the_results": {"notes": ["By Löwdin's projections, I's p orbital along the axis of Vzz holds 1.86 electrons, and the two across it 1.91 each on average. These counts move charge from anions to cations, so they compare only between sites with like neighbours, and to about 0.03 electron. In our tests an imbalance of under 0.2 electron followed the gradient poorly.", "Where the asymmetry is near 1, Vzz's sign and axis say little.", "The remaining notes are on the crystal's structure and ground state.", "In our tests on crystals of molecules, so narrow a gap in r²SCAN+rVV10 was typically 25 to 40% narrower than HSE06's, which may itself be too narrow."]}, "run_times": {"this_property": ["r²SCAN+rVV10 single point with electric field gradients (34 atoms, 112 k-points): 17 s on 16 vCPUs (AMD EPYC).", "r²SCAN+rVV10 single point (34 atoms, 112 k-points): 30 s on 16 vCPUs (Intel Xeon).", "Together these used 13 vCPU-minutes."]}}